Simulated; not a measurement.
{"formula": "P2S7", "space_group": "P2_1/c", "property": "spin–orbit splittings at the band edges", "method": {"name": "r²SCAN with spin–orbit coupling", "program": "dft", "known_error": "In our tests on 11 semiconductors with no atom heavier than tellurium, r²SCAN's split-off energies were typically 5% under the measured ones (in Carrier and Wei, arXiv:cond-mat/0403409), while its gaps are usually too narrow, and its spin splittings have had only one test against measurement (Sakano et al., arXiv:1205.3005)."}, "notes": ["The bands, and so the gap, were made self-consistent with spin–orbit coupling, with no atom moved.", "The crystal has an inversion, which with time reversal keeps every level twofold, so no band's spins are split.", "Coordinates of k are in the reciprocal axes of the conventional cell.", "The remaining notes are on the crystal's structure and ground state.", "The gap in r²SCAN+rVV10 is typically 20 to 30% too narrow, by our tests."], "values": {"r²SCAN_gap_without_the_coupling_eV": 2.27, "r²SCAN_gap_with_the_coupling_eV": 2.26, "valence_top_at": "near k = (0.04, 0, 0.33)", "conduction_bottom_at": "near k = (0, 0.42, 0)", "valence_spin_splitting_meV": 0, "valence_spin_splitting_coefficient_α_eV_Å": 0, "conduction_spin_splitting_meV": 0, "conduction_spin_splitting_coefficient_α_eV_Å": 0}, "structure": {"cell": {"a": 6.506, "b": 10.755, "c": 12.64, "beta": 93.64}, "sites": [["P", "4e", 0.02, 0.1824, 0.1005], ["P", "4e", 0.3432, 0.7059, 0.8197], ["S", "4e", 0.0325, 0.6461, 0.8224], ["S", "4e", 0.0766, 0.2204, 0.9414], ["S", "4e", 0.1533, 0.6571, 0.1058], ["S", "4e", 0.2336, 0.0708, 0.1548], ["S", "4e", 0.2875, 0.6205, 0.3942], ["S", "4e", 0.404, 0.7404, 0.6605], ["S", "4e", 0.4476, 0.0969, 0.6187]], "relaxed_in": "r²SCAN+rVV10", "starting_structure": "a calculated one from the Materials Project"}, "ground_state": {"method": "r²SCAN+rVV10", "program": "dft", "energy_above_hull_meV_per_atom": 0, "magnetic_order": "none"}, "notes_on_the_results": {"notes": ["Without the coupling, neither edge is a threefold level that lies clear of the other bands, so no split-off energy is given."]}, "run_times": {"this_property": ["r²SCAN single point (36 atoms, 12 k-points): 14 s on 4 vCPUs (AMD EPYC).", "r²SCAN single point (36 atoms, 54 k-points): 11 s on 16 vCPUs (AMD EPYC).", "r²SCAN single point with band energies, 3 runs (36 atoms, 12 k-points): from 10 s (bands at 9 k-points) to 25 s (bands at 61 k-points) on 16 vCPUs (AMD EPYC), summing to 51 s.", "r²SCAN+SOC single point with band energies (36 atoms, 12 k-points, with a search for the band edges over many further k-points): 28 s on 16 vCPUs (AMD EPYC).", "Together these used 25 vCPU-minutes."]}}